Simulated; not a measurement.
{"formula": "CuHg2GaTe4", "space_group": "I-4", "property": "effective masses", "method": {"name": "r²SCAN+rVV10 without spin–orbit coupling or phonons, as the bare bands' conductivity masses, averaged over each edge's carriers at 300 K", "program": "The DFT code and BoltzTraP2 26.3.1", "known_error": "Our tests don't cover masses that fail their checks, or that are from a gap under 0.1 eV."}, "notes": ["Carrier masses, by BoltzTraP2 on the DFT code's bands in r²SCAN+rVV10 without spin–orbit coupling, whose gap is 0.08 eV. They are averaged over the carriers in all of a band edge's valleys at 300 K, with one relaxation time. The figures in these notes are only a guide, and aren't given as values.", "The remaining notes are on the crystal's structure and ground state.", "r²SCAN+rVV10 puts Cu's and Ag's filled d levels too high, so such a compound's gap is typically 0.6 to 1.1 eV too narrow, and can close."], "caution": "Some of these results are doubtful; see the notes after them.", "values": {"electron_mass_mₑ": null, "hole_mass_mₑ": null}, "structure": {"cell": {"a": 6.289, "c": 12.348}, "sites": [["Cu", "2a", 0, 0, 0], ["Hg", "2b", 0, 0, 0.5], ["Hg", "2c", 0, 0.5, 0.25], ["Ga", "2d", 0, 0.5, 0.75], ["Te", "8g", 0.2179, 0.2454, 0.8784]], "relaxed_in": "r²SCAN+rVV10", "starting_structure": "a calculated one from the Alexandria database"}, "ground_state": {"method": "r²SCAN+rVV10", "program": "dft", "energy_above_hull_meV_per_atom": 0, "magnetic_order": "none"}, "notes_on_the_results": {"notes": ["Electrons, whose edge lies at Γ: 0.022 mₑ in the ab plane and 0.021 along c, with a harmonic mean of 0.022. Their density-of-states mass, with all bands and valleys, is 0.017 mₑ. At the edge's own wavevector, the next band lies 1.46 eV higher. Among the states within 0.1 eV of the edge, that vertical distance falls to about 1.37 eV.", "Holes, whose edge lies at Γ: 0.50 mₑ in the ab plane and 0.48 along c, with a harmonic mean of 0.50. Their density-of-states mass, with all bands and valleys, is 1.35 mₑ. Three bands meet at the edge.", "With a gap under 0.1 eV the masses are unsure, since a slight error in the levels could close it, or change a light mass greatly."]}, "run_times": {"this_property": ["r²SCAN+rVV10 single point with band energies, 6 runs (8 atoms, 200 k-points): from 13 s (bands at 39 k-points) to 36 s (bands at 261 k-points) on 16 vCPUs (AMD EPYC), summing to 2.2 min.", "r²SCAN+rVV10 single point with band energies (8 atoms, 200 k-points, bands at 1 k-point): 19 s on 4 vCPUs (AMD EPYC).", "BoltzTraP2, band interpolation and Boltzmann transport (8 atoms, 4 bands, 693 irreducible k-points): 19 s on 4 vCPUs (AMD EPYC).", "Together these used 38 vCPU-minutes."]}}